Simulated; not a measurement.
{"formula": "Cs3NiF7", "space_group": "P4/mbm", "property": "Bader charges", "method": {"name": "r²SCAN+U (U = 2.4 eV on Ni), with Bader's analysis of the density", "program": "our DFT code", "known_error": "In our tests on over 100 crystals, our DFT code's and VASP's mean charges of an element differed by 0.01 e in the median, and by about 0.3 e at most, in perchlorates, where our DFT code's match a calculation with all the electrons."}, "notes": ["Sites are numbered by element in the order of the structure's list, and are given only where an element's atoms differ by 0.05 e or more.", "A Bader charge is not an oxidation state: in a salt it's usually smaller, and in an alloy it also counts how the atoms share the space.", "Our own script averages the atoms' charges, and gives any maximum of the density on a bond between two like atoms of a non-metal or metalloid to those atoms.", "The remaining notes are on the crystal's structure and ground state.", "In a compound of low-spin Fe, Co or Ni without moments, the gap in r²SCAN+U can be too wide as well as too narrow."], "values": {"mean_charges_e": {"Cs": 0.93, "Ni": 1.88, "F": -0.67}, "charges_of_unlike_sites_e": {"F1": -0.89, "F2": -0.63, "F3": -0.63}, "mean_basin_volumes_Å3": {"Cs": 34.0, "Ni": 6.0, "F": 14.9}}, "structure": {"cell": {"a": 8.281, "c": 6.197}, "sites": [["Cs", "2a", 0, 0, 0], ["Cs", "4h", 0.1915, 0.6915, 0.5], ["Ni", "2d", 0, 0.5, 0], ["F", "2b", 0, 0, 0.5], ["F", "4g", 0.1519, 0.6519, 0], ["F", "8k", 0.3927, 0.8927, 0.2039]], "relaxed_in": "r²SCAN+U (U = 2.4 eV on Ni)", "starting_structure": "a measured one from the Crystallography Open Database"}, "ground_state": {"method": "r²SCAN+U", "program": "our DFT code", "energy_above_hull_meV_per_atom": 0, "magnetic_order": "none"}, "run_times": {"this_property": ["Our DFT code, r²SCAN+U single point with Bader charges (22 atoms, 96 k-points): 23 s on 4 vCPUs (AMD EPYC)."]}}